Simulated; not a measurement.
{"formula": "Rb3Pu2ZrSe6", "space_group": "C2/m", "property": "Bader charges", "method": {"name": "r²SCAN+rVV10, with Bader's analysis of the density", "program": "our DFT code", "known_error": "In our tests on over 100 crystals, our DFT code's and VASP's mean charges of an element differed by 0.01 e in the median, and by about 0.3 e at most, in perchlorates, where our DFT code's match a calculation with all the electrons."}, "notes": ["A Bader charge is not an oxidation state: in a salt it's usually smaller, and in an alloy it also counts how the atoms share the space.", "Our own script averages the atoms' charges, and gives any maximum of the density on a bond between two like atoms of a non-metal or metalloid to those atoms.", "Electrons between the atoms, as in an electride, count as an atom's unless the density has a maximum there.", "The values leave out spin–orbit coupling.", "The remaining notes are on the crystal's structure and ground state.", "A partly filled 5f shell has several states in r²SCAN, and a calculation can end in one that is up to 0.1 eV per atom above the lowest, with another gap and another ranking of the magnetic orders. In our tests, r²SCAN's volumes for metals with moments on plutonium ran from 6% too small to 10% too large.", "The ground state's moments on plutonium are the spins alone, without the orbital moments that spin–orbit coupling brings. The real moments on plutonium, and their order, may be quite different, and in many such metals they vanish.", "DFT can miss strong correlation in the 5f bands of plutonium, so the real states at the Fermi level may be quite different.", "r²SCAN+rVV10 can give a metal moments that are too large, or that the real one lacks, and can choose the wrong order."], "caution": "The crystal's structure or ground state is in some doubt; see the notes after the results.", "values": {"mean_charges_e": {"Rb": 0.78, "Pu": 1.65, "Zr": 1.99, "Se": -1.27}, "mean_basin_volumes_Å3": {"Rb": 28.1, "Pu": 22.3, "Zr": 14.6, "Se": 36.4}}, "structure": {"cell": {"a": 7.24, "b": 12.697, "c": 8.25, "beta": 107.36}, "sites": [["Rb", "2a", 0, 0, 0], ["Rb", "4g", 0, 0.3282, 0], ["Pu", "4h", 0, 0.1657, 0.5], ["Zr", "2d", 0, 0.5, 0.5], ["Se", "4i", 0.2515, 0, 0.6994], ["Se", "8j", 0.2217, 0.3439, 0.6966]], "relaxed_in": "r²SCAN+rVV10", "starting_structure": "a calculated one from the Alexandria database"}, "ground_state": {"method": "r²SCAN+rVV10", "program": "our DFT code", "energy_above_hull_meV_per_atom": 12, "magnetic_order": "ferromagnetic", "kind_of_order_is_decided_in_this_method": false}, "notes_on_the_results": {"notes": ["The remaining notes are on the crystal's structure and ground state.", "The magnetic order is undecided, since the lowest states are too close to rank with confidence."]}, "run_times": {"this_property": ["Our DFT code, r²SCAN+rVV10 single point with Bader charges (12 atoms, 384 k-points, spin-polarised): 3.8 min on 16 vCPUs (Intel Xeon)."]}}